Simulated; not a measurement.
{"formula": "InIBr2", "space_group": "C2/m", "property": "refractive index and optical absorption", "method": {"name": "r²SCAN+rVV10 by independent particles, moved to HSE06's gap, without excitons, local fields, phonons or spin–orbit coupling", "program": "dft", "known_error": "In our tests on 54 crystals with direct gaps over 1.2 eV, it missed the refractive index measured below the gap by 3% on average, while Abbe numbers were about a quarter too high, and absorption near the edge was often only half the measured."}, "notes": ["Local fields would lower the index and the absorption most for light polarised perpendicular to its layers. In our tests on four layered semiconductors, that index less the one within the layers was 0.2 to 0.6 too high, so a large birefringence may be half the real one, and a small one many times too small or of the wrong sign. If p, d or f levels of I form a band edge, spin–orbit coupling mixes them, which can brighten a weak or forbidden transition, though not one that parity forbids, and can shrink the spread between polarisations.", "The onsets share the error of HSE06's gap. In our tests on 31 oxides and halides of Zn, Cd, Ga, In, Ge, Sn or Sb, HSE06's gap was nearly always narrower than the measured one, by 0.55 eV on average.", "Coordinates of k are in the reciprocal axes of the conventional cell.", "The remaining notes are on the crystal's structure and ground state.", "The gap of a halide in r²SCAN+rVV10 is typically 25 to 35% too narrow, by our tests.", "With spin–orbit coupling a gap in r²SCAN+rVV10 is usually too narrow, so it needn't be nearer the real one than the gap without."], "caution": "Some of these results are doubtful; see the notes after them.", "values": {"refractive_index_at_long_wavelengths": 2.1, "electronic_permittivity": 4.41, "refractive_index_at_589_nm": 2.19, "refractive_index_at_589_nm_by_polarisation": {"at 34° from c": 2.12, "along b": 2.23, "at 50° from a": 2.23}, "birefringence_at_long_wavelengths": 0.084, "birefringence_at_589_nm": 0.106, "abbe_number": 15, "onset_of_direct_absorption_at_1_per_μm_eV": 3.39, "onset_above_band_gap_eV": 0.42, "onset_of_direct_absorption_at_10_per_μm_eV": 3.65, "direct_absorption_at_589_nm_per_μm": 0, "efficiency_of_an_ideal_solar_cell_0.5_μm_thick_by_direct_absorption_percent": 1.6}, "structure": {"cell": {"a": 6.769, "b": 12.288, "c": 6.781, "beta": 106.12}, "sites": [["In", "4g", 0, 0.1673, 0], ["I", "4i", 0.2331, 0, 0.2643], ["Br", "8j", 0.2387, 0.3214, 0.237]], "relaxed_in": "r²SCAN+rVV10", "starting_structure": "a calculated one from the Alexandria database"}, "ground_state": {"method": "r²SCAN+rVV10", "program": "dft", "energy_above_hull_meV_per_atom": 1, "magnetic_order": "none"}, "notes_on_the_results": {"notes": ["Every transition is moved up by 0.61 eV, which makes the least direct gap 3.16 eV, as in HSE06. The band gap in HSE06 is 2.97 eV, and without phonons nothing is absorbed between the two.", "The transition across r²SCAN+rVV10's least direct gap, at a point near k = (0.61, 0, −0.46), is forbidden or nearly so: its Kane energy 2|p|²/m is under 0.01 eV. The first transition at that point whose mean Kane energy is 1 eV or more lies 1.59 eV higher.", "Some polarisation reaches 1 per μm at 3.35 eV, and at 3.50 eV all of them do, a spread of 0.15 eV. The first polarisation lies at 28° from a and the last along b, 90° apart.", "Up to 10 eV, the mean ε₂, smoothed by 0.1 eV, has peaks of 3.2 at 4.1 eV, 3.3 at 5.5 eV and 7.0 at 7.0 eV.", "Sunlight (AM1.5G) offers 2.0 mA/cm² above the band gap of 2.97 eV, of which a film 500 nm thick on a mirror, with no reflection at its front, absorbs 0.7 by direct transitions. With only the radiative loss of a perfect absorber with that gap, a film's efficiency would be 1.6%.", "Spin–orbit coupling, which is left out, narrows the least direct gap by 0.15 eV, and may move the onsets by as much."]}, "run_times": {"this_property": ["HSE06 single point with band energies (8 atoms, 36 k-points, bands at 7 k-points): 19 s on 16 vCPUs (Intel Xeon).", "r²SCAN+rVV10 single point with independent-particle optics (8 atoms, 4×4×4 k-mesh, 91 bands, k·p interpolation between the k-points): 2.7 min on 4 vCPUs (Intel Xeon).", "r²SCAN+rVV10 single point with independent-particle optics (8 atoms, 4×4×4 k-mesh, 1 k-point for the optics, 20 empty bands): 61 s on 4 vCPUs (Intel Xeon).", "Together these used 20 vCPU-minutes."]}}